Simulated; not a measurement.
{"formula": "C16H26Co2O4P2", "space_group": "P-1", "property": "refractive index and optical absorption", "method": {"name": "r²SCAN+rVV10 by independent particles, moved to HSE06's gap, without excitons, local fields, phonons or spin–orbit coupling", "program": "dft"}, "notes": ["The onsets rest on HSE06's gap, which is too narrow in such crystals, and leave out excitons, which lower a real edge and so take back much of that error, or reverse it. In our two tests, that gap lay 0.3 and 0.4 eV above the measured edge of absorption.", "Coordinates of k are in the reciprocal axes of the conventional cell.", "The remaining notes are on the crystal's structure and ground state.", "In a crystal of molecules, the gap in r²SCAN+rVV10 was typically 35 to 45% narrower than by G₀W₀ in our tests."], "caution": "Some of these results are doubtful; see the notes after them.", "values": {"refractive_index_at_long_wavelengths": 1.77, "electronic_permittivity": 3.14, "refractive_index_at_589_nm": 1.82, "refractive_index_at_589_nm_by_polarisation": {"at 36° from a": 1.74, "at 39° from b": 1.82, "at 48° from c": 1.89}, "birefringence_at_long_wavelengths": 0.117, "birefringence_at_589_nm": 0.14, "abbe_number": 24, "onset_of_direct_absorption_at_1_per_μm_eV": 4.24, "onset_above_band_gap_eV": 0.05, "onset_of_direct_absorption_at_10_per_μm_eV": 4.58, "direct_absorption_at_589_nm_per_μm": 0, "efficiency_of_an_ideal_solar_cell_0.5_μm_thick_by_direct_absorption_percent": 0.0}, "structure": {"cell": {"a": 6.708, "b": 8.486, "c": 8.972, "alpha": 87.51, "beta": 75.56, "gamma": 84.92}, "sites": [["Co", "2i", 0.2123, 0.1389, 0.1812], ["H", "2i", 0.0145, 0.4904, 0.3574], ["H", "2i", 0.1523, 0.8445, 0.1512], ["H", "2i", 0.1777, 0.5569, 0.1854], ["H", "2i", 0.1739, 0.9382, 0.9619], ["H", "2i", 0.189, 0.2536, 0.5552], ["H", "2i", 0.2316, 0.5948, 0.3647], ["H", "2i", 0.2974, 0.7198, 0.8031], ["H", "2i", 0.3774, 0.9003, 0.3084], ["H", "2i", 0.3763, 0.5209, 0.7487], ["H", "2i", 0.3987, 0.375, 0.5326], ["H", "2i", 0.4054, 0.5889, 0.9254], ["H", "2i", 0.4067, 0.9769, 0.7624], ["H", "2i", 0.4454, 0.1708, 0.4883], ["C", "2i", 0.0073, 0.8882, 0.6712], ["C", "2i", 0.1641, 0.2585, 0.0304], ["C", "2i", 0.1747, 0.5091, 0.3007], ["C", "2i", 0.223, 0.9325, 0.0683], ["C", "2i", 0.3419, 0.2765, 0.4848], ["C", "2i", 0.4132, 0.6219, 0.8054], ["C", "2i", 0.4246, 0.9735, 0.0696], ["C", "2i", 0.4527, 0.9816, 0.2202], ["P", "2i", 0.3295, 0.3206, 0.287], ["O", "2i", 0.1264, 0.3339, 0.9289], ["O", "2i", 0.1633, 0.8956, 0.5803]], "relaxed_in": "r²SCAN+rVV10", "starting_structure": "a measured one from the Crystallography Open Database"}, "ground_state": {"method": "r²SCAN+rVV10", "program": "dft", "energy_above_hull_meV_per_atom": 198, "magnetic_order": "none"}, "notes_on_the_results": {"notes": ["The shift to HSE06's gap, of 1.21 eV, is probably set by d or f levels. It would then be false for the other transitions, and this spectrum far from the real one.", "Every transition is moved up by 1.21 eV, which makes the least direct gap 4.19 eV, as in HSE06. That is also its band gap.", "The transition across r²SCAN+rVV10's least direct gap, at the zone-boundary point k = (0.5, 0, 0.5), is weak: its Kane energy 2|p|²/m is 0.04 eV, as a mean over polarisations. The first transition at that point whose mean Kane energy is 1 eV or more lies 1.66 eV higher.", "Some polarisation reaches 1 per μm at 4.20 eV, and at 4.88 eV all of them do, a spread of 0.68 eV. The first polarisation lies at 25° from a and the last at 51° from a, 37° apart.", "Up to 11 eV, the mean ε₂, smoothed by 0.1 eV, has 6 peaks, of which the lowest in energy and the most prominent are 2.1 at 4.7 eV, 2.4 at 5.4 eV, 5.4 at 6.5 eV and 1.8 at 7.7 eV.", "If this gap lies between the filled and the empty d levels of Co, HSE06 may overstate it, since in pyrite it sets such levels over 1 eV farther apart than GW does (Zhang and Jiang, 2021, Front. Chem. 9, 747972). The onsets would then be too high, and the index too low.", "The remaining notes are on the crystal's structure and ground state.", "Its volume ends 5% smaller than in the measured structure from which it began. The calculation leaves out thermal and zero-point expansion."], "on_the_method": {"known_error": "In our test on pyrite, in which so large a shift was set by d levels, this method put the edge of absorption over 1 eV too high."}}, "run_times": {"this_property": ["HSE06 single point with band energies (50 atoms, 24 k-points, bands at 4 k-points): 46 s on 32 vCPUs (Intel Xeon).", "r²SCAN+rVV10 single point with independent-particle optics (50 atoms, 40 k-points, 209 bands, k·p interpolation between the k-points): 1.7 min on 16 vCPUs (Intel Xeon).", "r²SCAN+rVV10 single point with independent-particle optics (50 atoms, 40 k-points, 1 k-point for the optics, 80 empty bands): 50 s on 16 vCPUs (Intel Xeon).", "Together these used 65 vCPU-minutes."]}}